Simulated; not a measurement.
{"formula": "WCr22C6", "space_group": "Fm-3m", "property": "magnetic ground state among collinear orders", "method": {"name": "r²SCAN", "program": "dft", "known_error": "On metals of V to Ni other than oxides and halides in our tests, it told rightly whether a magnet has a net moment or is an antiferromagnet in 82 of 96, made strong magnets' net moments 14% too large on average, and gave moments to 13 of 22 that have no magnetic order. Its competing phases and elements may have used any of our builds. Put on one zero, their energies agreed within 0.13 meV per atom in nine of ten, but about one magnetic run in fifty ended in another state."}, "notes": ["The moments are spins alone, and a site's is that within a sphere whose radius is about 0.4 of its atom's shortest bond.", "A label such as Cr1 counts that element's sites, in the structure's order.", "The values with spin–orbit coupling rest on a further run, with no atom moved and the spins started along c. All the others leave it out.", "r²SCAN puts the magnetic metals Cr, Fe and Co too low in energy beside many of their compounds, so one that has been made can seem unstable, most of all where that element is among its competing phases.", "Plain r²SCAN's moments in the antiferromagnetic metals that we tested were about right where the measured ones are large, but 1 to 2 μB too high where those are about 2 μB or less. Plain r²SCAN also gives moments, small or large, to many metals that have no magnetic order."], "caution": "Some of these results are doubtful; see the notes after them.", "values": {"magnetic_order": "antiferromagnetic", "kind_of_order_is_decided_in_this_method": true, "net_moment_μB_per_formula_unit": 0.0, "site_moments_μB": {"Cr1": [2.3, -2.3], "Cr2": [1.81, -1.81, 1.7, -1.7], "Cr3": {"from": -1.56, "to": 1.56}}, "with_spin_orbit": {"sizes_of_spin_moments_μB": {"Cr": {"from": 1.04, "to": 2.3}}}, "without_it_on_the_same_k_points": {"sizes_of_spin_moments_μB": {"Cr": {"from": 1.05, "to": 2.3}}}, "list_of_orders": [{"order": "the ground state's order (spins opposed in all of the Cr3–Cr3 pairs at 2.38 Å, all of the Cr1–Cr2 pairs at 2.46 Å and all of the Cr2–Cr2 pairs at 2.52 Å)", "energy_meV_per_magnetic_atom": -60}, {"order": "spins opposed in all of the Cr1–Cr2 pairs at 2.46 Å and all of the Cr2–Cr2 pairs at 2.52 Å (1.7 to 2.2 μB on only 5/11 of the Cr)", "energy_meV_per_magnetic_atom": -52}, {"order": "spins opposed in half of the Cr3–Cr3 pairs at 2.38 Å, all of the Cr1–Cr2 pairs at 2.46 Å and 1/3 of the Cr2–Cr2 pairs at 2.52 Å (0.3 to 2.0 μB on only 9/11 of the Cr)", "energy_meV_per_magnetic_atom": -5.2}, {"order": "spins opposed in none of the Cr3–Cr3 pairs at 2.38 Å, all of the Cr1–Cr2 pairs at 2.46 Å and none of the Cr2–Cr2 pairs at 2.52 Å (0.2 to 2.0 μB on Cr)", "energy_meV_per_magnetic_atom": 0}]}, "structure": {"cell": {"a": 10.724}, "sites": [["W", "4a", 0, 0, 0], ["Cr", "8c", 0.25, 0.25, 0.25], ["Cr", "32f", 0.3825, 0.3825, 0.3825], ["Cr", "48h", 0, 0.1717, 0.1717], ["C", "24e", 0.274, 0, 0]], "relaxed_in": "r²SCAN", "starting_structure": "a calculated one from the Materials Project"}, "ground_state": {"method": "r²SCAN", "program": "dft", "energy_above_hull_meV_per_atom": 137}, "notes_on_the_results": {"notes": ["By their coarse meshes of k-points, the list's energies can be several meV off.", "Spins are opposed in all of the Cr3–Cr3 pairs at 2.38 Å and in all of the Cr1–Cr2 pairs at 2.46 Å.", "This is the lowest state found from 94 collinear starts. The list's distances and energies, per Cr, are from rougher runs with fewer k-points, on one structure close to the final one. With the two compared states relaxed and with the full k-points, this state lies 34 meV per Cr below the state that parallel spins led to. Some spins of a parallel start turned over by themselves, so there is no relaxed parallel state to compare with.", "In its magnetic order, a distortion strains the crystal by up to 0.6% and shifts atoms by up to 0.05 Å, which is averaged out in the structure that is given."]}}